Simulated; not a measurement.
{"formula": "V2Pd6Zn", "space_group": "Fmmm", "property": "orbital make-up of the electronic states", "method": {"name": "r²SCAN, with Löwdin's projections of the states", "program": "our DFT code", "known_error": "In our tests on 61 crystals, our DFT code and VASP agreed within 0.05 eV on a centre and 1 point on a share nine times in ten, but another choice of orbitals often changes a share by 10 to 60% of itself, and typically moves a centre by 0.1 eV, or by 0.3 for an early metal's d and 0.7 for a metal's p."}, "notes": ["Our DFT code projects the states on free atoms' orbitals, made orthogonal by Löwdin's method, and our own script averages over energy, so counts and shares are approximate.", "A shell's centre is the mean energy of the middle 80% of its filled states, over all its element's atoms, and its marks are the means around their 10% and 90% points. Its count includes its share of the bonds, so a formally empty shell has one too.", "In our tests against measurement (in arXiv:1505.05245 and arXiv:2007.11150), r²SCAN put the d states of Zn and Cd 1.6 to 3.2 eV too high.", "Energies are from the Fermi level, and states are counted down to −12 eV, or −17 for V 3d and Zn 3d. A shell may have gaps between its marks, so its centre is a mean and needn't be a level. Weight in a distant band can pull a mark far out, and the centre too.", "Densities of states are of both spins, and are converged to about 5%, except beside narrow peaks and in dips. Those at the Fermi level are averaged over about 0.1 eV, so beside a steep edge they take in its tail.", "The rest of the states lies in shells that aren't named, such as most elements' outer s, or in no orbital, as between the atoms. Most metals' empty p shells aren't projected on, so their neighbours' counts and shares take in part of that weight."], "caution": "The crystal's structure or ground state is in some doubt; see the notes after the results.", "structure": {"cell": {"a": 4.469, "b": 8.783, "c": 13.409}, "sites": [["V", "8i", 0, 0, 0.3368], ["Pd", "8h", 0, 0.3427, 0], ["Pd", "16m", 0, 0.1556, 0.169], ["Zn", "4a", 0, 0, 0]], "relaxed_in": "r²SCAN", "starting_structure": "a calculated one from the Alexandria database"}, "values": {"filled_shells": {"V 3d": {"electrons_per_atom": 3.7, "centre_eV": -2.2, "lower_mark_eV": -4.7, "upper_mark_eV": -0.3}, "Pd 4d": {"electrons_per_atom": 9.3, "centre_eV": -3.15, "lower_mark_eV": -4.9, "upper_mark_eV": -1.2}, "Zn 3d": {"electrons_per_atom": 10.0, "centre_eV": -7.2, "lower_mark_eV": -7.3, "upper_mark_eV": -6.5}}, "states_at_the_fermi_level_per_eV_per_atom": 0.7, "mean_states_per_eV_per_atom_in_ranges_from_the_fermi_level": {"−1.5 to 0 eV": 1.0, "−0.3 to 0 eV": 0.67, "0 to 0.3 eV": 0.77, "0 to 1.5 eV": 0.82}, "shares_at_the_fermi_level_percent": {"V 3d": 46, "Pd 4d": 31, "the rest": 22}, "states_at_the_fermi_level_per_eV_per_atom_of_its_element": {"V 3d": 1.46, "Pd 4d": 0.33, "Zn 3d": 0.014}}, "ground_state": {"method": "r²SCAN", "program": "our DFT code", "energy_above_hull_meV_per_atom": 99, "magnetic_order": "antiferromagnetic"}, "notes_on_the_results": {"notes": ["Within 1.5 eV of the Fermi level the density of states, per eV and atom and averaged over about 0.1 eV, is highest (1.75) at −1.35 eV. Within 1.5 eV of the Fermi level it is lowest (0.67) at −0.15 eV.", "The remaining notes are on the crystal's structure and ground state.", "Only some starts reach its moments, and DFT often gives such a metal moments that the real one lacks, so this one's may not be real."]}, "run_times": {"this_property": ["Our DFT code, r²SCAN single point with density of states (18 atoms, 324 k-points, 2,048-point k-mesh for the density of states, spin-polarised): 4.4 min on 16 vCPUs (Intel Xeon)."]}}